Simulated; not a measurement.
{"formula": "CsPbCl3", "space_group": "Pm-3m", "property": "the gap in a hybrid that is tuned to an exact condition in this crystal", "method": {"name": "an optimally tuned hybrid, starting from the crystal as relaxed in r²SCAN+rVV10", "program": "Our DFT code; Quantum ESPRESSO 7.5 and the patched development version 8.0dev_s227 for the tuning; Wannier90 4.0.3", "run_in": "an optimally tuned hybrid with spin–orbit coupling", "in_general": "It is a PBE-based variant of Wing et al.'s hybrid (arXiv:2012.03278). Exact exchange has a share 1/ε∞ at long range. At short range it is tuned until removing an electron from a valence Wannier function costs its level's depth. Elements beyond Ni bring spin–orbit coupling. On 16 simple solids' measured cells, ours missed measured gaps by 0.13 eV on average, 0.4 at worst, allowing for omitted zero-point motion. Quantum ESPRESSO gives the energies, Wannier90 the function, pydefect the images' term and our DFT code the bands. Our own scripts find the share and the function's level and spread, and take spin–orbit coupling and off-mesh edges from a simpler hybrid.", "caveats": ["With r²SCAN's permittivity in place of a hybrid's, this version's gaps lay 0.1 eV under the published method's on average in 16 solids, and 0.3 eV under at most."]}, "notes": ["The crystal as relaxed in r²SCAN+rVV10 was calculated, with no atom moved, in a hybrid based on PBE whose share of exact exchange changes smoothly with the distance between electrons, from one value to another, and is half-way at 1.3 Å. That distance, set by a range parameter of 0.2 per bohr, is held fixed. Quantum ESPRESSO and Wannier90 tuned the share, and our DFT code gave the bands.", "The share at short range was tuned on a Wannier function of the topmost isolated valence bands (9 per formula unit), the one whose mean level was highest in a first trial. Its centre is at Cl, and its spread is 1.67 Å².", "None of the solids behind this hybrid's stated error has an element beyond Ba, so its error here may be larger."], "structure": {"cell": {"a": 5.627}, "sites": [["Cs", "1a", 0, 0, 0], ["Pb", "1b", 0.5, 0.5, 0.5], ["Cl", "3c", 0, 0.5, 0.5]], "relaxed_in": "r²SCAN+rVV10", "starting_structure": "a calculated one from the Materials Project"}, "values": {"band_gap_by_the_optimally_tuned_hybrid_in_eV": 2.35, "excess_of_the_least_direct_gap_over_the_band_gap_by_the_optimally_tuned_hybrid_in_eV": 0, "tuned_share_of_exact_exchange_at_short_range_in_%": 42.5, "spread_of_the_Wannier_function_that_it's_tuned_on_in_Å²": 1.67}, "notes_on_the_results": {"notes": ["At long range the share is 27.6%, the inverse of the electronic permittivity, which by perturbation theory in r²SCAN is 3.62.", "In exact theory, taking an electron out of the highest filled level costs just that level's depth. A solid's bands are too spread out to show whether a hybrid obeys this, so it is asked of the function. In a cell of 20 atoms, with 0.64 eV added for the hole's periodic images, taking the electron out cost 0.33 eV more than the depth at a share of 31%, and 0.02 eV less than the depth at a share of 43%. A straight line through those gives the tuned share, 42.5%. An error of a tenth in the images' term would move that by 2.2 points.", "Band gap in the tuned hybrid, with spin–orbit coupling: 2.35 eV, direct, at R. Without the coupling the band gap is 3.69 eV."]}, "run_times": {"this_calculation": ["Our DFT code, r²SCAN DFPT permittivity and Born charges with their ground state (5 atoms, 5×5×5 k-mesh, 8×8×8 k-mesh for the field's response in a reduced basis): 47 s on 4 vCPUs (AMD EPYC).", "pydefect, image-charge correction: 2 s on 4 vCPUs (AMD EPYC).", "Our DFT code, PBE-based global hybrid single point (5 atoms, 54 k-points): 14 s on 16 vCPUs (Intel Xeon).", "Our DFT code, range-separated hybrid single point (5 atoms, 54 k-points): 7 s on 16 vCPUs (AMD EPYC).", "Our DFT code, r²SCAN+SOC single point with band energies (5 atoms, 32 k-points, with a search for the band edges over many further k-points): 9 s on 16 vCPUs (AMD EPYC).", "Our DFT code, PBE-based global hybrid+SOC single point (5 atoms, 54 k-points): 89 s on 16 vCPUs (Intel Xeon)."]}}